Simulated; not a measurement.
{"formula": "V2AuGa", "space_group": "P4/mmm", "property": "magnetic ordering temperature, exchange couplings and magnons", "method": {"name": "r²SCAN linear response, with a classical Monte Carlo", "program": "The DFT code and UppASD 6.0.2"}, "notes": ["The spins are turned slightly, with all the electrons free to relax, and the energy is mapped on E = −Σ J e·e over pairs of unit vectors, so a positive J favours parallel spins.", "The Curie–Weiss temperature is much rougher than an ordering temperature, and can have the wrong sign where couplings compete.", "A coupling's neighbours are the number of such pairs that an atom of its first site has, on average.", "The values leave out spin–orbit coupling.", "The remaining notes are on the crystal's structure and ground state.", "r²SCAN can give a metal moments that are too large, or that the real one lacks, and can choose the wrong order.", "r²SCAN's large moments on V made several metals' volumes over 5% too large in our tests."], "caution": "Some of these results are doubtful; see the notes after them.", "values": {"neel_temperature_K": 900, "mean_field_temperature_K": 1450, "curie_weiss_temperature_K": -1620, "model_keeps_the_order": true, "magnon_bandwidth_meV": 478, "fastest_magnon_speed_km_per_s": 140, "mean_spins_with_what_they_induce_μB": {"V": 1.82}, "chief_couplings": [{"pair": "V–V", "distance_Å": 2.68, "neighbours": 4, "spins": "opposed", "J_meV": -86.6}, {"pair": "V–V", "distance_Å": 3.78, "neighbours": 4, "spins": "parallel", "J_meV": -12.5}, {"pair": "V–V", "distance_Å": 4.18, "neighbours": 2, "spins": "opposed", "J_meV": 1.0}, {"pair": "V–V", "distance_Å": 5.35, "neighbours": 4, "spins": "parallel", "J_meV": 12.2}, {"pair": "V–V", "distance_Å": 5.64, "neighbours": 4, "spins": "opposed", "J_meV": -6.3}, {"pair": "V–V", "distance_Å": 5.64, "neighbours": 4, "spins": "opposed", "J_meV": -2.1}, {"pair": "V–V", "distance_Å": 5.98, "neighbours": 8, "spins": "opposed", "J_meV": -3.6}, {"pair": "V–V", "distance_Å": 7.3, "neighbours": 16, "spins": "parallel", "J_meV": -1.2}]}, "structure": {"cell": {"a": 3.784, "c": 4.185}, "sites": [["V", "2e", 0, 0.5, 0.5], ["Au", "1a", 0, 0, 0], ["Ga", "1c", 0.5, 0.5, 0]], "relaxed_in": "r²SCAN", "starting_structure": "a calculated one from the Alexandria database"}, "ground_state": {"method": "r²SCAN", "program": "dft", "energy_above_hull_meV_per_atom": 0, "magnetic_order": "antiferromagnetic"}, "notes_on_the_results": {"notes": ["In this calculation it is a metal.", "All of one atom's couplings add up to: V +375 meV. In such a sum each counts as positive where it favours this order. The model fades them out between 12 and 24 Å, and each sum is of the faded ones, though the chief couplings are given whole. In the model, parallel spins lie 397 meV per spin above this order, with the structure held.", "In the model this order is stable against every small turn, so no spiral, canting or other order lies lower.", "The magnons are from linear spin-wave theory without anisotropy. The long waves' speed in the slowest direction couldn't be settled. The higher magnons would be broadened by the electrons' spin flips.", "The response is on a k-mesh of 1,014 points, with a smearing of 0.1 eV.", "A metal's distant couplings converge slowly. In our test on 142 metals of up to 16 atoms, by the force theorem, a k-mesh 1.5 times as fine, with the couplings faded out by 36 Å, changed the mean-field temperature by a median 1%. It changed those stiffnesses and magnon speeds that we would give as values by a median 3%, and one in ten by over 14%, and it reversed the order's stability against small turns in 9 of the metals."]}, "run_times": {"this_property": ["r²SCAN single point (8 atoms, 128 k-points, spin-polarised, light settings): 14 s on 4 vCPUs (AMD EPYC).", "r²SCAN single point with exchange couplings (8 atoms, 1,014 k-points, spin-polarised): 22 min on 4 vCPUs (Intel Xeon).", "UppASD, classical Heisenberg Monte Carlo temperature scan with the model's ground state and spin waves (4 spins and 3,876 couplings per cell, supercells of some thousands of spins): 10 min on 4 vCPUs (AMD EPYC).", "Together these used 2.2 vCPU-hours."]}}